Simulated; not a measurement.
{"formula": "Sr4PdO6", "space_group": "R-3c", "property": "surface energy and band edges", "of": {"face": "(1 1 -2 0)", "termination": "2 Sr, with 2 O at 0.13 Å beneath it as cut"}, "method": {"name": "r²SCAN on a slab, with HSE06 for the band edges that are marked so", "program": "dft", "known_error": "In our tests on ten faces, ionisation energies were on average 0.4 eV off in HSE06 and 0.8 in r²SCAN, and up to 1.1 and 1.7 too low (MgO), and seven faces' affinities 0.3 and 0.4 eV off on average, and up to 0.9 and 1.2; the surface energy is untested."}, "notes": ["The band edges are the crystal's own, and leave out the face's states in the gap.", "The cut breaks 23.9 Sr–O (2.59 to 2.74 Å) bonds per nm², for the two new faces together.", "The slab is bare and stoichiometric. A learned potential (PET-OMat) chose its cut and starting positions, from which r²SCAN relaxed it, with its middle held. A reconstruction may have been missed.", "The remaining notes are on the crystal's structure and ground state.", "In our tests on compounds of Rh, Ir, Pd, Pt or Au with oxygen or a halogen, the gap in r²SCAN was typically 30 to 50% narrower than HSE06's, which may itself be too wide."], "structure": {"cell": {"a": 9.724, "c": 11.901}, "sites": [["Sr", "6a", 0, 0, 0.25], ["Sr", "18e", 0.3696, 0, 0.25], ["Pd", "6b", 0, 0, 0], ["O", "36f", 0.0271, 0.1848, 0.4004]], "relaxed_in": "r²SCAN", "starting_structure": "a calculated one from the Materials Project", "slab": {"atoms": 110, "thickness_A": 24.3, "surface_cell": {"a": 6.87, "b": 9.72, "gamma": 90.0}}}, "values": {"surface_energy_J_per_m2": 0.92, "ionisation_energy_eV": 3.63, "electron_affinity_eV": 1.62, "ionisation_energy_hse06_eV": 4.47, "electron_affinity_hse06_eV": 1.14, "gap_at_face_eV": 1.87, "empty_surface_states_below_conduction_bottom_eV": 0.14, "tensile_surface_stress_averaged_over_directions_N_per_m": 0.7, "outer_atoms_move_out_from_slab_middle_A": {"Sr": -0.21}}, "ground_state": {"method": "r²SCAN", "program": "dft", "energy_above_hull_meV_per_atom": 0, "magnetic_order": "none"}, "run_times": {"this_property": ["The learned potential PET-OMat, first guess at the structure, which DFT may not use (22 atoms): 8 s on 4 vCPUs (Intel Xeon).", "The learned potential PET-OMat, screening and relaxations of candidate slabs, 3 runs (at most 128 atoms): from 72 s (1 face) to 5.3 min (12 faces) on 16 vCPUs (AMD EPYC), summing to 8.4 min.", "r²SCAN relaxation in a fixed cell, 6 runs (cell with vacuum): from 35 s (66 atoms, 6 k-points, 5 steps) to 2.4 min (66 atoms, 16 k-points, 6 steps) on 16 vCPUs (AMD EPYC), summing to 6.9 min.", "r²SCAN single point, 10 runs (cell with vacuum): from 23 s (66 atoms, 4 k-points) to 2.4 min (66 atoms, 25 k-points) on 16 vCPUs (AMD EPYC), summing to 8.9 min.", "r²SCAN single point, 4 runs (22 atoms): from 18 s (36 k-points) to 35 s (45 k-points) on 4 vCPUs (AMD EPYC), summing to 1.8 min.", "r²SCAN single point with band energies, 3 runs (cell with vacuum): from 2.0 min to 2.3 min (both of those: 110 atoms, 9 k-points, bands at 17 k-points) on 16 vCPUs (AMD EPYC), summing to 6.5 min.", "r²SCAN single point with band energies, 2 runs (22 atoms, bands at 1 k-point): 12 s (3×3×3 k-mesh) and 14 s (32 k-points) on 4 vCPUs (AMD EPYC).", "HSE06 single point (22 atoms, 32 k-points): 23 s on 16 vCPUs (AMD EPYC).", "HSE06 single point, 3 runs (cell with vacuum): from 14 min (44 atoms, 9 k-points) to 1.8 h (66 atoms, 4 k-points) on 16 vCPUs (AMD EPYC), summing to 2.4 h.", "Together these used 47 vCPU-hours.", "These runs were for 3 cuts of its faces together."]}}